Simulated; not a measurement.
{"formula": "ScZrMo4", "space_group": "F-43m", "property": "dilute substitutional solute", "of": {"solute": "Cu"}, "method": {"name": "r²SCAN supercell, relaxed in a fixed cell and corrected for its strain", "program": "dft", "known_error": "In pure non-magnetic metals, plain r²SCAN missed 22 measured heats of solution by 0.13 eV on average and up to 0.5, 32 changes of volume by 0.6 Å³ and up to 3.8, with transition metals' the worst, and 18 bindings with a vacancy by 0.07 eV and up to 0.2, and all three heats at saturation were 0.3 to 0.7 eV too high; no compound was checked."}, "notes": ["One atom of Cu took the place of one of Mo or Zr or Sc in a supercell of 48 atoms that repeats every 10.7 Å, and the atoms were relaxed in the fixed cell. Each of three unlike sites was calculated."], "values": {"replaces": "Mo", "heat_of_solution_from_its_element_eV": 0.47, "chemical_potential_of_the_replaced_atom_for_that_heat_from_its_element_eV": 0.0, "heat_of_solution_at_saturation_eV": 1.08, "change_of_volume_Å3_per_solute_atom": -4.0}, "structure": {"cell": {"a": 7.579}, "sites": [["Sc", "4a", 0, 0, 0], ["Zr", "4c", 0.25, 0.25, 0.25], ["Mo", "16e", 0.6252, 0.6252, 0.6252]], "relaxed_in": "r²SCAN", "starting_structure": "a calculated one from the Alexandria database"}, "ground_state": {"method": "r²SCAN", "program": "dft", "energy_above_hull_meV_per_atom": 4, "magnetic_order": "none"}, "notes_on_the_results": {"notes": ["Its heat of solution on Mo is 0.47 eV, counted from fcc Cu (space group Fm-3m). That is for the growth of the host that favours the solute most, with a chemical potential, counted from the element at 0 K, of 0.00 eV for Mo, in equilibrium with elemental Mo. The heat would be 2.10 eV on Zr and 2.52 eV on Sc, in the growth that favours each. At saturation the heat on Mo is 1.08 eV, with chemical potentials, counted from the elements at 0 K, of −0.62 eV for Cu and 0.00 eV for Mo, in equilibrium with elemental Mo, elemental Sc and solid Sc₂Cu (structure by analogy). That heat depends on how stable solid Sc₂Cu really is, for which only a predicted structure was used. The higher the heat at saturation, the less dissolves.", "With the Cu on Mo, relaxing moves the nearest atoms: 6 Mo by 0.01 Å inwards; 3 Sc by 0.01 Å inwards; 3 Zr by 0.03 Å inwards. The Cu stays on the site, and as nearest neighbours has 6 Mo at 2.67 Å, 3 Zr at 3.11 Å and 3 Sc at 3.13 Å. By the cell's stress and the host's bulk modulus, each atom of Cu would shrink the crystal by 4.0 Å³, or 22% of a mean atom's volume. The Cu has next to no moment.", "On Zr the Cu would change the volume by −6.9 Å³, and has 12 Mo at 3.11 Å and 4 Sc at 3.26 Å. On Sc it would change the volume by −6.5 Å³, and has 12 Mo at 3.12 Å and 4 Zr at 3.26 Å.", "No site between the atoms was calculated. Each cell was relaxed again after the Cu had been pushed 0.3 Å off its place, so that no symmetry could hold it. That gained no more than 0.02 eV. A lower form may still have been missed. Zero-point motion and the entropy of vibrations are left out."]}, "run_times": {"this_property": ["Choice of a supercell: 3 s on 16 vCPUs (AMD EPYC).", "r²SCAN single point, 3 runs (6 atoms, 12×12×12 k-mesh): 22 to 24 s each on 4 vCPUs (Intel Xeon), summing to 68 s.", "r²SCAN single point, 6 runs (48 atoms): from 35 s (16 k-points, spin-polarised) to 2.1 min (6×6×6 k-mesh) on 16 vCPUs (Intel Xeon), summing to 6.3 min.", "r²SCAN relaxation in a fixed cell, 9 runs (48 atoms, 16 k-points): from 16 s to 81 s (both of those: 5 steps) on 16 vCPUs (Intel Xeon), summing to 6.0 min.", "Together these used 3.4 vCPU-hours.", "Its runs, timed or not, include those on the perfect crystal, but not any shared ones behind its elements' energies and its competing phases."]}}